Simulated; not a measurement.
{"formula": "Rb2K3AgBr6", "space_group": "C2/m", "property": "refractive index and optical absorption", "method": {"name": "r²SCAN+rVV10 by independent particles, moved to HSE06's gap, without excitons, local fields, phonons or spin–orbit coupling", "program": "dft", "known_error": "In our tests on 54 crystals with direct gaps over 1.2 eV, it missed the refractive index measured below the gap by 3% on average, while Abbe numbers were about a quarter too high, and absorption near the edge was often only half the measured."}, "notes": ["The onsets rest on HSE06's gap, which is too narrow in such halides, and leave out excitons, which lower a real edge and so take back part of that error. In our tests on five, that gap lay from 1.5 eV under the measured edge of absorption to 0.3 above it.", "The remaining notes are on the crystal's structure and ground state.", "r²SCAN+rVV10 puts Cu's and Ag's filled d levels too high, so such a compound's gap is typically 1 to 2 eV too narrow, and can close."], "structure": {"cell": {"a": 8.012, "b": 13.866, "c": 7.906, "beta": 109.48}, "sites": [["Rb", "4g", 0, 0.1672, 0], ["K", "2c", 0, 0, 0.5], ["K", "4h", 0, 0.3295, 0.5], ["Ag", "2b", 0, 0.5, 0], ["Br", "4i", 0.291, 0, 0.2292], ["Br", "8j", 0.2599, 0.155, 0.7488]], "relaxed_in": "r²SCAN+rVV10", "starting_structure": "a calculated one from the Alexandria database"}, "values": {"refractive_index_at_long_wavelengths": 1.67, "electronic_permittivity": 2.8, "refractive_index_at_589_nm": 1.7, "refractive_index_at_589_nm_by_polarisation": {"along b": 1.7, "at 50° from a": 1.7, "at 30° from c": 1.71}, "birefringence_at_long_wavelengths": 0.014, "birefringence_at_589_nm": 0.016, "abbe_number": 35, "onset_of_direct_absorption_at_1_per_μm_eV": 5.15, "onset_above_band_gap_eV": 0.88, "onset_of_direct_absorption_at_10_per_μm_eV": 5.8, "direct_absorption_at_589_nm_per_μm": 0, "efficiency_of_an_ideal_solar_cell_0.5_μm_thick_by_direct_absorption_percent": 0.0}, "ground_state": {"method": "r²SCAN+rVV10", "program": "dft", "energy_above_hull_meV_per_atom": 46, "magnetic_order": "none"}, "notes_on_the_results": {"notes": ["Every transition is moved up by 0.87 eV, which makes the least direct gap 4.35 eV, as in HSE06. The band gap in HSE06 is 4.27 eV, and without phonons nothing is absorbed between the two.", "The transition across r²SCAN+rVV10's least direct gap, at Γ, is forbidden or nearly so: its Kane energy 2|p|²/m is under 0.01 eV. The first transition at that point whose mean Kane energy is 1 eV or more lies 0.84 eV higher.", "Direct absorption that is under 1 per μm, but can still matter in a thick piece, begins at the least direct gap of 4.35 eV.", "Some polarisation reaches 1 per μm at 5.07 eV, and at 5.19 eV all of them do, a spread of 0.12 eV. The first polarisation lies at 39° from c and the last at 29° from c, 68° apart.", "Up to 11 eV, the mean ε₂, smoothed by 0.1 eV, has peaks of 2.0 at 6.4 eV and 3.4 at 8.3 eV."]}, "run_times": {"this_property": ["HSE06 single point with band energies (12 atoms, 18 k-points, bands at 5 k-points): 26 s on 16 vCPUs (Intel Xeon).", "r²SCAN+rVV10 single point with independent-particle optics (12 atoms, 36 k-points, 124 bands, k·p interpolation between the k-points): 76 s on 4 vCPUs (Intel Xeon).", "r²SCAN+rVV10 single point with independent-particle optics (12 atoms, 36 k-points, 1 k-point for the optics, 29 empty bands): 46 s on 4 vCPUs (Intel Xeon).", "Together these used 15 vCPU-minutes."]}}